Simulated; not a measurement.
{"formula": "Fr3MoF6", "space_group": "Fm-3m", "property": "effective masses", "method": {"name": "r²SCAN+U without spin–orbit coupling or phonons, as the bare bands' conductivity masses, averaged over each edge's carriers at 300 K", "program": "The DFT code and BoltzTraP2 26.3.1"}, "notes": ["The distance to the next band is the least at one k-point, among the states within 0.1 eV of the edge.", "A density-of-states mass is that of one band with both spins which would hold as many carriers.", "Spin–orbit coupling on its heavy atoms can change the masses markedly.", "The moments are held in their order, which a real crystal may have lost at 300 K. Another order, even of nearly the same energy, can halve or double a heavy mass.", "These masses can depend strongly on the U, and with the same U two codes differed by a quarter in one of our tests. Real carriers in such a crystal may hop as small polarons, which are left out.", "The remaining notes are on the crystal's structure and ground state.", "Nearly all the compounds of Fr from which the hull is built are copies of like elements' compounds, so a missing competing phase is likelier than usual.", "The gap in r²SCAN+U may be too narrow, but a U on Mo or W can also open a gap in a crystal that is really a metal.", "r²SCAN+U can choose the wrong magnetic order, or give one to a crystal that really has none."], "caution": "Some of these results are doubtful; see the notes after them.", "values": {"electron_mass_mₑ": 0.4, "electron_density_of_states_mass_mₑ": 0.25, "effective_density_of_conduction_states_at_300_K_per_cm3": 3.2e+18, "conduction_bottom_at": "Γ", "distance_to_the_next_conduction_band_of_its_spin_eV": 1.52, "distance_to_the_conduction_bottom_of_the_other_spin_eV": 0.11, "hole_mass_mₑ": 45, "hole_density_of_states_mass_mₑ": 35, "effective_density_of_valence_states_at_300_K_per_cm3": 5.3e+21, "valence_top_at": "W", "distance_to_the_next_valence_band_of_its_spin_eV": 0.0, "distance_to_the_valence_top_of_the_other_spin_eV": "over 3"}, "structure": {"cell": {"a": 9.842}, "sites": [["Fr", "4a", 0, 0, 0], ["Fr", "8c", 0.25, 0.25, 0.25], ["Mo", "4b", 0.5, 0.5, 0.5], ["F", "24e", 0.2902, 0, 0]], "relaxed_in": "r²SCAN+U (U = 2.7 eV on Mo)", "starting_structure": "a guess, made by putting other elements into another crystal's structure, with its cell estimated from like compounds, by learned potentials and a fit to DFT's volumes"}, "ground_state": {"method": "r²SCAN+U", "program": "dft", "energy_above_hull_meV_per_atom": 0, "magnetic_order": "ferromagnetic", "kind_of_order_is_decided_in_this_method": false}, "notes_on_the_results": {"notes": ["Holes, whose edge lies at W: 44.9 mₑ in all directions. Their density-of-states mass, that of one band with both spins which would hold as many carriers as all their valleys do, is 35.2 mₑ. At the edge's own wavevector, the next band of its spin lies 0.04 eV lower. Among the states within 0.1 eV of the edge, that vertical distance falls to zero. The other spin's edge lies about 3.18 eV lower.", "The remaining notes are on the crystal's structure and ground state.", "The magnetic order is undecided, since the lowest states are too close to rank with confidence.", "The gap depends on the order: in r²SCAN+U and on the same k-points, another state, with opposed spins and no net moment, has a gap that is 0.05 eV wider."], "on_the_method": {"known_error": "We have no test on magnets or on bands as narrow as its holes', whose masses depend strongly on the functional and the U, and whose real carriers often hop as small polarons."}}, "run_times": {"this_property": ["r²SCAN+U single point with band energies, 4 runs (10 atoms, 6×6×6 k-mesh, spin-polarised): from 16 s (bands at 1 k-point) to 73 s (bands at 10 k-points) on 4 vCPUs, summing to 3.6 min.", "r²SCAN+U single point with band energies, 3 runs (10 atoms, 6×6×6 k-mesh, spin-polarised): from 16 s (bands at 73 k-points) to 38 s (bands at 320 k-points) on 16 vCPUs (AMD EPYC), summing to 88 s.", "BoltzTraP2, band interpolation and Boltzmann transport (10 atoms, 5 bands, 90 irreducible k-points): 8 s on 4 vCPUs (AMD EPYC).", "Together these used 38 vCPU-minutes."]}}